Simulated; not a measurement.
{"formula": "Sr3Pt3Sn", "space_group": "Cmcm", "property": "orbital make-up of the electronic states", "method": {"name": "r²SCAN, with Löwdin's projections of the states", "program": "our DFT code", "known_error": "In our tests on 61 crystals, our DFT code and VASP agreed within 0.05 eV on a centre and 1 point on a share nine times in ten, but another choice of orbitals often changes a share by 10 to 60% of itself, and typically moves a centre by 0.1 eV, or by 0.3 for an early metal's d and 0.7 for a metal's p."}, "notes": ["Our DFT code projects the states on free atoms' orbitals, made orthogonal by Löwdin's method, and our own script averages over energy, so counts and shares are approximate.", "A shell's centre is the mean energy of the middle 80% of its filled states, over all its element's atoms, and its marks are the means around their 10% and 90% points. Its count includes its share of the bonds, so a formally empty shell has one too.", "Energies are from the Fermi level, and states are counted down to −12 eV, or −17 for Sn 5s and Sn 5p. A shell may have gaps between its marks, so its centre is a mean and needn't be a level. Weight in a distant band can pull a mark far out, and the centre too.", "Densities of states are of both spins, and are converged to about 5%, except beside narrow peaks and in dips. Those at the Fermi level are averaged over about 0.1 eV, so beside a steep edge they take in its tail.", "The rest of the states lies in shells that aren't named, such as most elements' outer s, or in no orbital, as between the atoms. Most metals' empty p shells aren't projected on, so their neighbours' counts and shares take in part of that weight.", "The empty d shell of Sr is projected on for the shares, and not for the counts.", "The d shell of Sr is wide enough to take in part of the neighbours' states, so its weight at the Fermi level can be too high.", "These states are calculated without spin–orbit coupling, which would split Pt 5d and Sn 5p."], "structure": {"cell": {"a": 4.482, "b": 11.138, "c": 14.557}, "sites": [["Sr", "4c", 0, -0.001, 0.25], ["Sr", "8f", 0, 0.2834, 0.1051], ["Pt", "4c", 0, 0.6923, 0.25], ["Pt", "8f", 0, 0.4233, 0.5889], ["Sn", "4a", 0, 0, 0]], "relaxed_in": "r²SCAN", "starting_structure": "a calculated one from the Alexandria database"}, "values": {"filled_shells": {"Pt 5d": {"electrons_per_atom": 9.3, "centre_eV": -3.06, "lower_mark_eV": -4.3, "upper_mark_eV": -1.6}, "Sn 5s": {"electrons_per_atom": 1.6, "centre_eV": -7.56, "lower_mark_eV": -8.9, "upper_mark_eV": -1.7}, "Sn 5p": {"electrons_per_atom": 3.2, "centre_eV": -2.84, "lower_mark_eV": -5.3, "upper_mark_eV": -0.3}}, "states_at_the_fermi_level_per_eV_per_atom": 0.59, "mean_states_per_eV_per_atom_in_ranges_from_the_fermi_level": {"−1.5 to 0 eV": 0.46, "−0.3 to 0 eV": 0.51, "0 to 0.3 eV": 0.55, "0 to 1.5 eV": 0.55}, "shares_at_the_fermi_level_percent": {"Sr 4d": 30, "Pt 5d": 28, "Sn 5p": 24, "Sn 5s": 1, "the rest": 17}, "states_at_the_fermi_level_per_eV_per_atom_of_its_element": {"Sr 4d": 0.42, "Pt 5d": 0.38, "Sn 5s": 0.05, "Sn 5p": 0.99}}, "ground_state": {"method": "r²SCAN", "program": "our DFT code", "energy_above_hull_meV_per_atom": 54, "magnetic_order": "none"}, "notes_on_the_results": {"notes": ["Within 1.5 eV of the Fermi level the density of states, per eV and atom and averaged over about 0.1 eV, is highest (0.89) at the upper end of that range. Within 1.5 eV of the Fermi level it is lowest (0.29) at the lower end of that range."]}, "run_times": {"this_property": ["Our DFT code, r²SCAN single point with density of states, 2 runs (14 atoms, 243 k-points, 1,280-point k-mesh for the density of states): 70 to 75 s each on 16 vCPUs (AMD EPYC).", "Of these, the runs added for the analysis of the shells (methods run: r²SCAN) used 19 vCPU-minutes.", "Of these, the runs added for the analysis of the Fermi level (methods run: r²SCAN) used 20 vCPU-minutes.", "A calculation may also rest on runs that weren't added for it."]}}